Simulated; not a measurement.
{"material": "A free film of monoclinic (P2₁/c) Hf0.5Zr0.5O2 with (110) faces, 8 layers of cations thick, at +3% biaxial strain, bare", "series": ["A free film of monoclinic (P2₁/c) Hf0.5Zr0.5O2 with (110) faces, 8 layers of cations thick, bare. What changes is the strain.", "A free film of a compound in the phase monoclinic (P2₁/c) with (110) faces, 8 layers of cations thick, at +3% biaxial strain, bare. What changes is the compound.", "A free film of Hf0.5Zr0.5O2 with faces that come from the fluorite cube's {110}, 8 layers of cations thick, at +3% biaxial strain, bare. What changes is the phase and its face."], "method": "Plane-wave PAW DFT in VASP 6.6.1, with static nuclei and a 600 eV cutoff, on a neutral periodic film of Zr8Hf8O32 with 14 Å of vacuum and a dipole correction. It was cut from the crystal's r²SCAN+rVV10 structure (indexed on a cell of 5.109, 5.208 and 5.269 Å at 90.0°, 99.2° and 90.0°), with a face of 5.427 × 7.514 Å at 96.4°. Hf and Zr fill alternate planes, which cross the film. Energies are on a 2×1 k-mesh that is shifted off Γ. Levels are on a 2×2 one with Γ, which can miss a band's edge, and so are HSE06's energies, as differences from r²SCAN+rVV10's. One-shot HSE06 is HSE06's energy and levels on r²SCAN+rVV10's orbitals, without self-consistency. There is no vibrational energy, substrate or electrode. The learned potential PET-MAD, with an electrostatic term of ours, relaxed 494 arrangements of a face on 1 cut between the layers of cations, with the inside held, and then 10 whole films. It also relaxed 1 start made from the forms that like films take at another thickness or strain, in a smaller cell or in a like compound, or from its own with Hf and Zr exchanged. With steps from PET-MAD, r²SCAN+rVV10 relaxed 1 structure. No larger cell was searched, and no other phase unless this film or a like one fell into it. Every atom was free, with no symmetry. The other functionals' values are single points on that structure and on its crystal's. By our own marks, a film keeps its phase if at most a twentieth of its middle layers' bonds break, as few are new, and as vectors they lie within 0.42 Å of the crystal's on average. A bond that moves by over 1.2 Å counts as broken.", "known_errors": ["r²SCAN+rVV10's bare surface energies, as means over Wulff shapes, against 17 measured on oxides, nearly all by calorimetry on powders: 28% off on average (our mark is 25%), and 7 are too large in size; the changes between them are 79% off (mark 50%), and 37 of 49 go the right way. This missed our marks. The measurements disagree too: monoclinic ZrO2 has 3.45 J/m² by its heat of solution (Radha et al., 2009), and 1.93 by that of adsorbing water (Drazin and Castro, 2015).", "r²SCAN+rVV10's shifts of the outer atoms, against 18 from diffraction on TiO2, Al2O3, MgO and ZnO: 64% off on average (our mark is 40%), and 12 are too large in size; 16 of 18 have the right sign. This missed our marks.", "The crystals' ionisation energies in HSE06, one-shot or self-consistent, against 9 from photoemission on oxides and GaN: 7% off on average (our mark is 10%), and 3 are too large in size; the changes between them are 71% off (mark 50%), and 24 of 27 go the right way. This missed our marks.", "A search with twice the effort, from another seed, found a lower form, by over 0.02 J/m², in 0 of 40 bare films that keep their phase. The largest gain was 0.00 J/m², or 0% of their mean surface energy.", "The records give the forms so found, but a film with no such start may have missed as much.", "In PBEsol, Quantum ESPRESSO's energies for each area differ from VASP's by 1.1% on average, in 82 of our bare films.", "On average over the 306 of our bare Hf0.5Zr0.5O2 films that had both, one-shot HSE06 differs from self-consistent HSE06 by 0.2% in the energy for each area, +0.05 eV (+0.6%) in the ionisation energy and +0.13 eV (+2.4%) in the gap."], "thickness_at_the_crystal's_density_nm": 1.42, "r²SCAN+rVV10_phase": "Of the 78 bonds that its middle has as cut, it has broken 0, and it has made 0 new. As vectors they lie 0.09 Å from the crystal's. The coordination there is 6.5. So it keeps its phase.", "energies": {"about": "The film's energy over that of its crystal under the same strain, for the area of its two faces, so it's their mean.", "surface_energy_J_per_m2": {"r²SCAN+rVV10": 1.693, "r²SCAN": 1.48, "PBEsol": 1.362, "LDA": 1.544, "one-shot HSE06": 1.359, "HSE06": 1.356, "spread_as_percent_of_the_main_value": 20}, "the_compound's_usual_phase": "monoclinic (P2₁/c)", "the_film's_energy_over_that_phase's_crystal_meV_per_cation": {"r²SCAN+rVV10": 601.1, "r²SCAN": 519.9, "PBEsol": 496.8, "LDA": 591.3, "one-shot HSE06": 489.6, "HSE06": 488.1}, "its_own_crystal's_part_of_that_meV_per_cation": {"r²SCAN+rVV10": 65.8, "r²SCAN": 52.1, "PBEsol": 66.4, "LDA": 103.0, "one-shot HSE06": 59.9, "HSE06": 59.4}}, "r²SCAN+rVV10_stress": {"about": "The film's stress beyond its crystal's, as the mean of its two faces. It's positive where a face would shrink, and x is along the cell's first axis.", "surface_stress_N_per_m": {"xx": -1.16, "yy": 1.09, "xy": 0.21}, "the_crystal's_own_GPa": {"xx": 8.34, "yy": 11.37, "xy": -0.28}}, "levels_eV": {"the_top's_vacuum_over_the_bottom's": {"r²SCAN+rVV10": -0.01, "r²SCAN": -0.01, "PBEsol": -0.01, "LDA": 0.01, "HSE06": 0.0}, "about_the_edges": "Against the vacuum beside each face. The film's own edges are its last filled and first empty levels, wherever in the film they lie. The crystal's edges are those of the bulk, placed by the mean potential at the middle layers' cations, so they leave out surface states and confinement.", "the_film's_own_edges": {"r²SCAN+rVV10": {"top": {"ionisation_energy": 6.12, "electron_affinity": 1.93}, "bottom": {"ionisation_energy": 6.13, "electron_affinity": 1.94}, "gap": 4.19}, "one-shot HSE06": {"top": {"ionisation_energy": 6.86, "electron_affinity": 1.6}, "bottom": {"ionisation_energy": 6.88, "electron_affinity": 1.62}, "gap": 5.26}, "HSE06": {"top": {"ionisation_energy": 6.8, "electron_affinity": 1.68}, "bottom": {"ionisation_energy": 6.8, "electron_affinity": 1.68}, "gap": 5.12}}, "the_crystal's_edges": {"r²SCAN+rVV10": {"top": {"ionisation_energy": 6.1, "electron_affinity": 1.77}, "bottom": {"ionisation_energy": 6.12, "electron_affinity": 1.79}, "gap": 4.33}, "one-shot HSE06": {"top": {"ionisation_energy": 6.83, "electron_affinity": 1.31}, "bottom": {"ionisation_energy": 6.84, "electron_affinity": 1.33}, "gap": 5.52}, "HSE06": {"top": {"ionisation_energy": 6.76, "electron_affinity": 1.34}, "bottom": {"ionisation_energy": 6.76, "electron_affinity": 1.34}, "gap": 5.42}}}, "r²SCAN+rVV10_structure": {"about": "Coordinations are Hoppe's effective ones, with their weighted bond lengths. An anion's charge is Bader's, with its hydrogens'. A face's anions are those down to 1.2 Å under its outer layer of cations.", "space_group_within_0.05_A": "P1", "its_cut_leaves_two_like_faces": true, "the_crystal": {"coordination": 6.6, "bond_A": 2.148, "bader_charge_e": 2.67, "anions": ["4 O on 3 cations at 2.10 Å, -1.31 e", "4 O on 4 cations at 2.23 Å, -1.36 e"]}, "layers_of_cations_from_the_top": {"coordination": [5.2, 6.2, 6.5, 6.6, 6.6, 6.4, 6.2, 5.2], "bond_A": [2.087, 2.142, 2.138, 2.147, 2.148, 2.136, 2.141, 2.084], "bader_charge_e": [2.59, 2.65, 2.66, 2.66, 2.66, 2.66, 2.65, 2.59]}, "spacings_between_them_A": [1.173, 2.28, 1.352, 2.182, 1.352, 2.286, 1.169], "their_changes_from_the_crystal's_percent": [-18.9, 8.4, -6.5, 3.7, -6.6, 8.6, -19.2], "each_face's_anions_and_any_foreign_ones_inside": {"top": ["1 O on 2 cations at 1.99 Å, -1.24 e", "4 O on 3 cations at 2.14 Å, -1.32 e"], "bottom": ["1 O on 2 cations at 1.99 Å, -1.25 e", "4 O on 3 cations at 2.13 Å, -1.32 e"]}, "cell_A": [[5.427, 0.0, 0.0], [-0.842, 7.467, 0.0], [0.0, 0.0, 26.7]], "fractional_positions": {"O": "0.3186 0.5662 0.7373; 0.8549 0.5754 0.7347; 0.4415 0.9711 0.7332; 0.9734 0.0674 0.7253; 0.7227 0.3057 0.6819; 0.2449 0.3589 0.6642; 0.8484 0.7930 0.6620; 0.3451 0.7741 0.6564; 0.4440 0.0798 0.6083; 0.9515 0.0875 0.6037; 0.5612 0.4989 0.6019; 0.0763 0.5680 0.5828; 0.8097 0.8134 0.5503; 0.3277 0.8849 0.5324; 0.9393 0.2919 0.5273; 0.4459 0.2940 0.5251; 0.5287 0.5947 0.4743; 0.0352 0.5966 0.4721; 0.6510 0.0064 0.4685; 0.1699 0.0816 0.4496; 0.9031 0.3271 0.4167; 0.4178 0.3939 0.3984; 0.0217 0.8013 0.3961; 0.5293 0.8083 0.3913; 0.6311 0.1145 0.3435; 0.1286 0.0952 0.3380; 0.7350 0.5337 0.3357; 0.2555 0.5886 0.3164; 0.0064 0.8307 0.2752; 0.5377 0.9173 0.2673; 0.1159 0.3122 0.2654; 0.6558 0.3207 0.2627", "Hf": "0.0347 0.3471 0.7225; 0.5723 0.5535 0.6792; 0.1276 0.8478 0.5950; 0.6708 0.0594 0.5442; 0.2206 0.3584 0.4622; 0.7567 0.5718 0.4117; 0.3215 0.8668 0.3252; 0.8454 0.0866 0.2818", "Zr": "0.1311 0.8018 0.7192; 0.6532 0.0237 0.6746; 0.2172 0.3195 0.5880; 0.7541 0.5340 0.5375; 0.3031 0.8318 0.4560; 0.8471 0.0439 0.4053; 0.4016 0.3364 0.3205; 0.9381 0.5450 0.2764"}}, "run_times": ["a crystal's r²SCAN+rVV10 relaxation in VASP, with steps from PET-MAD, 3 runs (12 atoms): 255 to 874 s each on 16 vCPUs (AMD EPYC, Intel Xeon).", "a search of the faces with the learned potential PET-MAD, 2 runs (48 atoms): 213 to 284 s each on 16 vCPUs (AMD EPYC, Intel Xeon).", "a film's r²SCAN+rVV10 relaxation in VASP, with steps from PET-MAD (48 atoms): 467 s on 16 vCPUs (AMD EPYC).", "relaxations with the learned potential PET-MAD (48 atoms): 26 s on 8 vCPUs (AMD EPYC).", "a film's single points in VASP, in r²SCAN+rVV10, r²SCAN, PBEsol and the LDA, with Bader's charges by critic2 (48 atoms): 815 s on 16 vCPUs (AMD EPYC).", "a film's one-shot HSE06 single point in VASP, after one in r²SCAN+rVV10 (48 atoms): 936 s on 16 vCPUs (AMD EPYC).", "a film's HSE06 single point in VASP, after one in r²SCAN+rVV10 (48 atoms): 7,362 s on 32 vCPUs (AMD EPYC).", "a crystal's single points in VASP, in r²SCAN+rVV10, r²SCAN, PBEsol and the LDA, with Bader's charges by critic2, 2 runs (12 atoms): 167 to 210 s each on 8 vCPUs (AMD EPYC).", "a crystal's one-shot HSE06 single point in VASP, after one in r²SCAN+rVV10, 4 runs (12 atoms): 180 to 344 s each on 8 vCPUs (AMD EPYC).", "a crystal's HSE06 single point in VASP, after one in r²SCAN+rVV10, 4 runs (12 atoms): 856 to 1,461 s each on 32 vCPUs (AMD EPYC).", "a crystal's single points in VASP, in r²SCAN+rVV10, r²SCAN, PBEsol and the LDA, with Bader's charges by critic2, 2 runs (12 atoms): 261 to 322 s each on 16 vCPUs (AMD EPYC)."]}